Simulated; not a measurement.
{"formula": "NpB4", "space_group": "P4/mbm", "property": "magnetic ground state among collinear orders", "method": {"name": "r²SCAN", "program": "dft", "known_error": "On compounds of Ce, Yb and the actinides in our tests, it told rightly whether a magnet has a net moment or is an antiferromagnet in 29 of 41, and gave moments to 30 of 43 that have no magnetic order."}, "notes": ["The moments are spins alone, and a site's is that within a sphere whose radius is about 0.4 of its atom's shortest bond.", "The values with spin–orbit coupling rest on a further run, with no atom moved and the spins started along c. All the others leave it out.", "A partly filled 5f shell has several states in r²SCAN, and a calculation can end in one that is up to 0.1 eV per atom above the lowest, with another gap and another ranking of the magnetic orders. In our tests, r²SCAN's volumes for metals with moments on uranium, plutonium or americium ran from 6% too small to 15% too large.", "The moments on neptunium are the spins alone, without the orbital moment, which opposes the spin and is usually as large or larger. The real moments on neptunium, and their order, may be quite different, and in many such metals they vanish.", "The fillings of the 5f orbitals in these states weren't compared, so some of the difference between them may not be a coupling of the spins.", "DFT can miss strong correlation in the 5f bands of neptunium, so the real states at the Fermi level may be quite different.", "r²SCAN can give a metal moments that are too large, or that the real one lacks, and can choose the wrong order."], "caution": "Some of these results are doubtful; see the notes after them.", "structure": {"cell": {"a": 7.129, "c": 4.056}, "sites": [["Np", "4g", 0.1831, 0.6831, 0], ["B", "4e", 0, 0, 0.2021], ["B", "4h", 0.4127, 0.9127, 0.5], ["B", "8j", 0.0397, 0.1759, 0.5]], "relaxed_in": "r²SCAN", "starting_structure": "a calculated one from the Materials Project"}, "values": {"magnetic_order": "antiferromagnetic", "kind_of_order_is_decided_in_this_method": true, "net_moment_μB_per_formula_unit": 0.0, "site_moments_μB": {"Np": [3.31, -3.31]}, "with_spin_orbit": {"sizes_of_spin_moments_μB": {"Np": 3.09}}, "without_it_on_the_same_k_points": {"sizes_of_spin_moments_μB": {"Np": 3.31}}, "list_of_orders": [{"order": "the ground state's order (spins opposed in none of the Np–Np pairs at 3.67 Å, none at 3.76 Å and all at 4.04 Å)", "energy_meV_per_magnetic_atom": -146}, {"order": "spins opposed in half of the Np–Np pairs at 3.67 Å, all at 3.76 Å and all at 4.04 Å", "energy_meV_per_magnetic_atom": -144}, {"order": "spins opposed in half of the Np–Np pairs at 3.67 Å, all at 3.76 Å and none at 4.04 Å", "energy_meV_per_magnetic_atom": -126}, {"order": "spins opposed in all of the Np–Np pairs at 3.67 Å, none at 3.76 Å and all at 4.04 Å", "energy_meV_per_magnetic_atom": -88}, {"order": "parallel spins", "energy_meV_per_magnetic_atom": 0}]}, "ground_state": {"method": "r²SCAN", "program": "dft", "energy_above_hull_meV_per_atom": 0}, "notes_on_the_results": {"notes": ["By their coarse meshes of k-points, the list's energies can be several meV off.", "Spins are parallel out to 3.69 Å, and opposed in all of the Np–Np pairs at 4.06 Å and in none at 5.22 Å. The spins form alternating (001) layers, 4.1 Å apart.", "This is the lowest state found from 11 collinear starts. The list's distances and energies, per Np, are from rougher runs with fewer k-points, on the structure relaxed from parallel spins. With the two compared states relaxed and with the full k-points, this state lies 158 meV per Np below parallel spins. The list leaves out further states, from −84 up."]}}